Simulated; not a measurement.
{"material": "amorphous SiO₂/largely crystalline HfO₂ with an oxide layer of 75% Tb and 25% Sc", "family": "dipole layers between amorphous silica and largely crystalline hafnia", "design": {"dopant": "Sc", "codopant": "Tb", "share": 75}, "added_cations_1e14_per_cm2": {"Sc": 1.81, "Tb": 5.44}, "method": "Learned potentials made this structure. NEP89 quenched the two films, and PET-MAD relaxed them, and then, with every mass set to 25 u, melted the middle of the stack at 5000 K, held it at 3200 K for 4.5 ps, cooled it to 1400 K in 9 ps and then to 100 K, and relaxed it. r²SCAN in our DFT code at 500 eV (PAW, Γ point, dipole correction) then relaxed it for up to 12 steps, towards 0.12 eV/Å. Atoms tagged 0 stayed where the potentials put them, and those tagged 2 moved as one body. The undoped stacks' and crystalline oxides' values were calculated beforehand in our DFT code, with the same PAW files. A threshold shift is the vacuum step of a blank, which is the same stack with a layer of HfO₂, less this stack's. The learned potential is poor for open 4f shells, so it melted Y in place of Tb, and only the DFT relaxation tells the two apart. There Tb is trivalent, with its 4f electrons held in the core, so their levels are left out of the gap.", "check_against_measurements": "This method missed its check: for six elements, differences between mean shifts were 0.32 V off, where 0.25 was allowed and predicting no change gives 0.44. That supports a large change's direction, and not its size. The other quantities are unchecked. Measured with Sc alone, in other stacks: −0.05 V for a whole film of its oxide, with fixed charge taken out (Adachi et al., ECS Transactions 11(4), 157, 2007). No measured shift was compared for Tb.", "limits": "There is no silicon channel, gate metal or fixed charge, and the layer was put at the interface by hand. The potentials have no explicit long-range electrostatics. PET-MAD's energies favour large dipoles more than r²SCAN's do, so it probably exaggerates differences between layers. The slab's free faces can set its gap. The melt's height is fixed by an assumed volume for each oxide, which the added thickness mostly repeats.", "note": "This is one small glass. Its step scatters from glass to glass by 0.6 to 1.2 V, depending on the layer, so only the mean of many is a prediction. A state's shares are as our DFT code divides it among the atoms, and another division would give other shares.", "caution": "Some of these results are doubtful; see the notes after them.", "zero_of_the_shifts": "The blank only adds HfO₂ to HfO₂, which should shift nothing, yet its vacuum step lies 0.26 ± 0.05 V from that of the stack with no layer, for an unknown cause. So the zero of these shifts is unsure by about that much, and those from the blank were mostly more negative than the measured ones. This layer's mean shift is negative from the blank and positive from the stack with no layer, so the calculation doesn't show which way it moves a threshold.", "threshold_shift_of_all_cells_V": {"mean": -0.254, "standard_error": 0.078, "cells": 127, "mean_from_the_stack_with_no_layer": 0.014}, "r2SCAN": {"vacuum_step_hafnia_less_silica_eV": -0.813, "slab_gap_eV": 3.987, "highest_filled_state_shares": {"O": 0.95, "Si": 0.01, "Hf": 0.01, "Tb": 0.03, "Sc": 0.0}, "lowest_empty_state_shares": {"O": 0.4, "Si": 0.0, "Hf": 0.6, "Tb": 0.0, "Sc": 0.0}, "threshold_shift_V": -0.737, "largest_force_left_eV_per_angstrom": 0.114, "dopants": {"Sc": {"effective_coordination_number": 4.94, "oxygen_bond_angstrom": 2.087, "share_of_its_oxygens_on_Si": 0.44, "share_of_its_oxygens_on_Hf": 0.44}, "Tb": {"effective_coordination_number": 5.15, "oxygen_bond_angstrom": 2.279, "share_of_its_oxygens_on_Si": 0.52, "share_of_its_oxygens_on_Hf": 0.48}}, "Si_O_Si_bridges": 41, "oxygens_on_one_Si": 14, "O_O_bonds": 0}, "structure_from_the_learned_potentials": {"cell_angstrom": [10.5, 10.5, 29.0], "elements": "O O Si O O O O O O O Si O O O Si Si O O Si Si O O Si Si O O Si O Si Si O Si Si Si Si Si O Si Si O Si O Si O O O O O Si O O O O O O Si O O O O O O O Si O O Si O O O O O Hf O O Hf O O O O O Hf Hf Hf O Hf O O O O Hf O O O Hf O O Hf Hf O O O O O O O Hf O O O Hf Hf Hf O O O O O O O O Hf O O O Hf Hf Hf O Hf O Hf O O Hf O O O O Hf Hf Hf O O O Tb O O Sc O Tb O O Tb Tb O O O O O Tb Sc O Tb", "tags": "01011101001011010000100101111100011100000000010100001111011111011111100021121221221111222221221111221121121221112112212122112112122221121122122111111111111111111111", "positions_angstrom": [[8.918, 8.432, 8.392], [3.531, 10.449, 12.63], [9.775, 1.052, 7.158], [7.905, 10.19, 10.055], [9.224, 8.226, 11.146], [5.559, 0.44, 11.071], [4.837, 8.443, 7.989], [9.222, 10.161, 12.897], [6.283, 1.078, 8.605], [0.777, 1.049, 6.57], [6.199, 7.708, 11.735], [5.702, 6.305, 5.561], [2.644, 5.295, 13.957], [4.587, 6.432, 9.892], [7.134, 6.383, 6.433], [4.85, 3.879, 15.756], [3.78, 4.45, 5.306], [2.109, 9.531, 5.446], [1.842, 8.138, 6.287], [5.511, 2.351, 7.96], [8.406, 4.317, 14.543], [2.535, 3.349, 7.26], [4.111, 5.93, 5.957], [8.663, 3.39, 10.429], [6.579, 3.515, 7.737], [0.588, 0.496, 11.222], [0.4, 1.506, 9.981], [2.557, 6.357, 11.577], [0.073, 0.563, 12.765], [8.269, 8.612, 9.872], [4.159, 5.885, 7.581], [8.142, 3.76, 7.459], [2.794, 3.078, 8.829], [1.99, 4.804, 15.358], [1.857, 6.426, 13.06], [8.674, 8.667, 12.641], [8.94, 2.442, 6.858], [2.239, 0.499, 6.144], [9.228, 8.556, 6.801], [8.087, 7.658, 6.032], [5.133, 6.892, 8.424], [8.111, 5.044, 6.434], [3.501, 2.99, 5.995], [4.367, 2.756, 9.028], [4.866, 2.257, 6.485], [10.146, 2.789, 10.63], [2.849, 6.98, 5.638], [4.372, 4.346, 11.417], [3.508, 9.333, 8.319], [3.264, 0.193, 7.425], [6.653, 6.576, 7.976], [2.259, 8.384, 7.856], [6.894, 7.774, 10.223], [8.828, 7.648, 13.876], [1.944, 0.716, 16.332], [4.278, 9.918, 11.333], [0.204, 7.961, 6.344], [2.544, 4.504, 9.612], [7.413, 2.278, 10.632], [6.334, 6.296, 12.526], [4.749, 8.395, 11.686], [3.211, 3.891, 15.934], [8.663, 4.085, 8.97], [6.788, 0.826, 10.116], [3.504, 9.784, 9.878], [0.341, 5.832, 13.04], [3.484, 5.406, 10.623], [1.834, 1.928, 9.403], [1.88, 7.85, 13.895], [9.102, 10.183, 6.549], [2.8, 1.732, 5.213], [9.939, 0.973, 8.778], [0.005, 7.973, 23.36], [3.483, 5.393, 18.252], [10.473, 5.154, 18.092], [7.005, 2.726, 23.363], [1.722, 5.203, 20.12], [1.758, 4.019, 23.735], [3.505, 1.25, 21.973], [7.795, 4.741, 17.91], [0.004, 9.225, 21.777], [3.505, 2.724, 23.361], [5.244, 1.04, 17.628], [0.002, 9.14, 19.592], [1.721, 7.932, 19.793], [8.787, 6.553, 18.309], [8.755, 1.58, 23.787], [3.505, 6.501, 21.975], [7.006, 6.5, 21.975], [8.754, 9.269, 23.735], [8.756, 5.388, 22.262], [8.679, 10.419, 20.128], [0.006, 6.503, 21.971], [1.754, 1.578, 23.785], [2.035, 1.05, 18.321], [1.583, 6.148, 16.22], [3.638, 10.329, 18.179], [10.486, 3.987, 19.727], [3.505, 7.974, 23.362], [5.255, 1.578, 23.786], [3.823, 2.282, 18.594], [0.018, 7.809, 17.886], [0.005, 1.252, 21.974], [5.313, 4.692, 20.044], [8.775, 7.976, 19.793], [5.256, 6.828, 23.787], [5.036, 6.82, 17.575], [7.004, 9.224, 21.778], [0.004, 3.975, 21.78], [6.685, 2.16, 18.74], [6.899, 8.977, 19.653], [8.561, 1.198, 18.508], [7.006, 7.973, 23.362], [1.805, 10.438, 20.087], [9.176, 2.301, 16.905], [5.251, 4.019, 23.735], [8.752, 4.02, 23.737], [0.575, 3.954, 15.246], [7.005, 1.251, 21.975], [5.309, 10.264, 20.148], [8.758, 6.828, 23.787], [5.255, 0.138, 22.262], [10.49, 0.273, 18.266], [1.471, 2.798, 19.199], [3.505, 3.974, 21.777], [3.431, 3.955, 19.595], [7.144, 3.898, 19.594], [1.754, 0.138, 22.26], [8.837, 6.405, 16.217], [5.255, 5.388, 22.263], [5.254, 9.268, 23.735], [8.754, 0.139, 22.262], [7.005, 3.973, 21.779], [5.183, 7.742, 19.552], [3.556, 8.984, 19.638], [1.753, 9.269, 23.733], [5.18, 10.348, 15.928], [8.751, 5.28, 20.156], [3.505, 9.223, 21.778], [0.005, 2.724, 23.363], [1.748, 6.525, 18.281], [1.754, 5.389, 22.263], [1.754, 6.828, 23.787], [8.947, 2.693, 19.784], [8.402, 4.32, 11.702], [6.951, 6.018, 14.786], [7.047, 10.29, 17.968], [1.055, 10.472, 13.907], [9.899, 4.098, 13.277], [10.162, 2.018, 13.371], [3.064, 9.862, 14.599], [5.658, 7.55, 15.736], [7.046, 8.821, 12.603], [10.428, 0.982, 15.617], [7.028, 9.218, 15.994], [7.033, 7.634, 17.933], [5.522, 5.129, 16.568], [5.51, 4.171, 14.287], [9.244, 9.665, 15.853], [3.29, 7.836, 17.731], [10.407, 7.753, 15.394], [9.269, 4.268, 16.358], [5.354, 2.47, 16.292], [6.177, 4.061, 12.274]]}, "structure_after_r2SCAN": {"cell_angstrom": [10.5, 10.5, 29.0], "elements": "O O Si O O O O O O O Si O O O Si Si O O Si Si O O Si Si O O Si O Si Si O Si Si Si Si Si O Si Si O Si O Si O O O O O Si O O O O O O Si O O O O O O O Si O O Si O O O O O Hf O O Hf O O O O O Hf Hf Hf O Hf O O O O Hf O O O Hf O O Hf Hf O O O O O O O Hf O O O Hf Hf Hf O O O O O O O O Hf O O O Hf Hf Hf O Hf O Hf O O Hf O O O O Hf Hf Hf O O O Tb O O Sc O Tb O O Tb Tb O O O O O Tb Sc O Tb", "tags": "01011101001011010000100101111100011100000000010100001111011111011111100021121221221111222221221111221121121221112112212122112112122221121122122111111111111111111111", "positions_angstrom": [[8.918, 8.432, 8.392], [3.618, 10.607, 12.56], [9.775, 1.052, 7.158], [7.994, 10.228, 10.043], [9.219, 8.186, 11.125], [5.645, 0.431, 11.04], [4.837, 8.443, 7.989], [9.31, 10.163, 12.843], [6.283, 1.078, 8.605], [0.777, 1.049, 6.57], [6.226, 7.76, 11.719], [5.702, 6.305, 5.561], [2.902, 5.16, 13.738], [4.604, 6.425, 9.886], [7.134, 6.383, 6.433], [5.276, 3.744, 15.596], [3.78, 4.45, 5.306], [2.109, 9.531, 5.446], [1.842, 8.138, 6.287], [5.511, 2.351, 7.96], [8.814, 4.175, 14.468], [2.535, 3.349, 7.26], [4.111, 5.93, 5.957], [8.767, 3.394, 10.427], [6.579, 3.515, 7.737], [0.663, 0.379, 11.13], [0.448, 1.451, 9.957], [2.534, 6.372, 11.474], [0.25, 0.434, 12.707], [8.28, 8.636, 9.863], [4.159, 5.885, 7.581], [8.142, 3.76, 7.459], [2.794, 3.078, 8.829], [2.381, 4.657, 15.194], [2.089, 6.402, 13.044], [8.716, 8.687, 12.613], [8.94, 2.442, 6.858], [2.239, 0.499, 6.144], [9.228, 8.556, 6.801], [8.087, 7.658, 6.032], [5.133, 6.892, 8.424], [8.111, 5.044, 6.434], [3.501, 2.99, 5.995], [4.367, 2.756, 9.028], [4.866, 2.257, 6.485], [10.237, 2.757, 10.617], [2.849, 6.98, 5.638], [4.317, 4.32, 11.368], [3.508, 9.333, 8.319], [3.264, 0.193, 7.425], [6.653, 6.576, 7.976], [2.259, 8.384, 7.856], [6.857, 7.877, 10.183], [8.866, 7.711, 13.886], [2.428, 0.614, 16.13], [4.334, 9.967, 11.304], [0.204, 7.961, 6.344], [2.511, 4.51, 9.569], [7.493, 2.299, 10.601], [6.431, 6.317, 12.416], [4.766, 8.442, 11.742], [3.64, 3.764, 15.716], [8.663, 4.085, 8.97], [6.858, 0.844, 10.093], [3.541, 9.79, 9.871], [0.522, 5.955, 13.255], [3.473, 5.399, 10.57], [1.872, 1.894, 9.378], [2.322, 7.785, 13.879], [9.102, 10.183, 6.549], [2.8, 1.732, 5.213], [9.939, 0.973, 8.778], [0.513, 7.854, 23.162], [3.944, 5.251, 18.044], [10.933, 5.041, 17.913], [7.512, 2.606, 23.164], [2.211, 5.089, 19.925], [2.266, 3.899, 23.536], [4.013, 1.131, 21.775], [8.243, 4.649, 17.75], [0.511, 9.105, 21.578], [4.013, 2.605, 23.162], [5.72, 0.908, 17.457], [0.487, 9.037, 19.383], [2.195, 7.827, 19.608], [9.262, 6.457, 18.138], [9.263, 1.46, 23.589], [4.013, 6.382, 21.777], [7.514, 6.381, 21.776], [9.261, 9.149, 23.536], [9.263, 5.268, 22.064], [9.184, 10.303, 19.935], [0.514, 6.383, 21.773], [2.262, 1.458, 23.587], [2.525, 0.946, 18.141], [2.031, 5.997, 16.061], [4.106, 10.204, 17.983], [10.973, 3.87, 19.538], [4.013, 7.855, 23.164], [5.762, 1.459, 23.588], [4.31, 2.158, 18.428], [0.499, 7.702, 17.693], [0.512, 1.132, 21.776], [5.802, 4.596, 19.834], [9.269, 7.876, 19.613], [5.763, 6.709, 23.588], [5.507, 6.676, 17.424], [7.512, 9.104, 21.58], [0.512, 3.856, 21.582], [7.16, 2.051, 18.564], [7.381, 8.86, 19.457], [9.01, 1.083, 18.341], [7.514, 7.854, 23.163], [2.301, 10.337, 19.89], [9.578, 2.205, 16.765], [5.758, 3.899, 23.537], [9.259, 3.901, 23.538], [0.989, 3.781, 15.109], [7.513, 1.132, 21.776], [5.806, 10.161, 19.942], [9.265, 6.708, 23.589], [5.763, 0.018, 22.063], [10.987, 0.192, 18.068], [1.96, 2.715, 18.95], [4.012, 3.855, 21.578], [3.917, 3.841, 19.401], [7.63, 3.777, 19.414], [2.261, 0.019, 22.061], [9.275, 6.279, 16.053], [5.762, 5.269, 22.064], [5.762, 9.149, 23.537], [9.261, 0.02, 22.063], [7.512, 3.854, 21.58], [5.66, 7.633, 19.386], [4.03, 8.864, 19.446], [2.261, 9.149, 23.534], [5.617, 10.236, 15.755], [9.253, 5.171, 19.965], [4.013, 9.103, 21.579], [0.513, 2.605, 23.164], [2.22, 6.407, 18.093], [2.262, 5.269, 22.064], [2.261, 6.708, 23.588], [9.435, 2.578, 19.603], [8.572, 4.336, 11.694], [7.354, 5.898, 14.617], [7.512, 10.17, 17.779], [1.22, 10.208, 13.774], [10.225, 4.014, 13.201], [10.497, 1.921, 13.306], [3.408, 9.786, 14.512], [6.072, 7.411, 15.613], [7.094, 8.864, 12.58], [10.852, 0.89, 15.529], [7.47, 9.093, 15.767], [7.503, 7.508, 17.771], [5.978, 4.983, 16.389], [5.877, 4.053, 14.106], [9.683, 9.572, 15.78], [3.772, 7.704, 17.57], [10.767, 7.672, 15.195], [9.706, 4.16, 16.251], [5.807, 2.347, 16.12], [6.229, 4.094, 12.052]]}, "notes_on_the_results": {"known_limit": "Where our DFT code holds a lanthanide's 4f shell in the core, it uses pslibrary's PAW files with an added f projector. That projector was set by agreement with VASP, so a repeat in VASP isn't wholly independent. "}, "run_times": ["melt and quench of 2 cells with the learned potential PET-MAD, 64 runs (164 atoms): 1,965 to 4,419 s each on 4 vCPUs (AMD EPYC, Intel Xeon).", "r²SCAN relaxation in our DFT code, 128 runs (164 atoms): 109 to 863 s each on 16 vCPUs (AMD EPYC, Intel Xeon).", "HSE06 single point in our DFT code, 4 runs (164 atoms): 542 to 845 s each on 16 vCPUs (AMD EPYC, Intel Xeon)."]}